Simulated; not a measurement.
{"formula": "Ca3CuAu3", "space_group": "C2/m", "property": "electric field gradients and quadrupole couplings", "method": {"name": "r²SCAN", "program": "dft", "known_error": "These runs use's own PAW data, which differ from the ground state's."}, "notes": ["The gradients are for atoms at rest. Vzz is the tensor's principal value of largest size. A coupling is the size of eQVzz/h, for the isotope's tabulated quadrupole moment Q (Stone, IAEA, INDC(NDS)-0833, 2021). A site's number counts its element's sites in the structure's order.", "Spin–orbit coupling is left out, which can move the gradients at and beside Au. In our tests it moved some heavy elements' by next to nothing, and Bi's in Bi₂Se₃ by over half."], "caution": "Some of these results are doubtful; see the notes after them.", "structure": {"cell": {"a": 10.84, "b": 4.22, "c": 15.073, "beta": 109.09}, "sites": [["Ca", "4i", 0.0338, 0, 0.3907], ["Ca", "4i", 0.1035, 0, 0.9204], ["Ca", "4i", 0.2453, 0, 0.2365], ["Cu", "4i", 0.268, 0, 0.6084], ["Au", "4i", 0.3614, 0, 0.4549], ["Au", "4i", 0.383, 0, 0.9215], ["Au", "4i", 0.4682, 0, 0.7616]], "relaxed_in": "r²SCAN", "starting_structure": "a calculated one from the Alexandria database"}, "values": {"sites": {"Ca1": {"Vzz_1e21_V_per_m2": 1.29, "asymmetry": 0.59, "isotope": "43Ca", "quadrupole_coupling_size_MHz": 1.27, "highest_NQR_line_MHz": 0.262}, "Ca2": {"Vzz_1e21_V_per_m2": 0.33, "asymmetry": 0.57, "isotope": "43Ca", "quadrupole_coupling_size_MHz": 0.325, "highest_NQR_line_MHz": 0.067}, "Ca3": {"Vzz_1e21_V_per_m2": -0.51, "asymmetry": 0.3, "isotope": "43Ca", "quadrupole_coupling_size_MHz": 0.502, "highest_NQR_line_MHz": 0.107}, "Cu": {"Vzz_1e21_V_per_m2": 2.78, "asymmetry": 0.1, "isotope": "63Cu", "quadrupole_coupling_size_MHz": 14.8, "highest_NQR_line_MHz": 7.39}, "Au1": {"Vzz_1e21_V_per_m2": 12.9, "asymmetry": 0.84, "Vzz_axis": "at 82° to its shortest bond (to Cu)", "isotope": "197Au", "quadrupole_coupling_size_MHz": 170, "highest_NQR_line_MHz": 94.7}, "Au2": {"Vzz_1e21_V_per_m2": 10.3, "asymmetry": 0.85, "Vzz_axis": "along b", "isotope": "197Au", "quadrupole_coupling_size_MHz": 136, "highest_NQR_line_MHz": 76.0}, "Au3": {"Vzz_1e21_V_per_m2": -15.3, "asymmetry": 0.71, "Vzz_axis": "towards a neighbouring Cu", "isotope": "197Au", "quadrupole_coupling_size_MHz": 202, "highest_NQR_line_MHz": 109}}}, "ground_state": {"method": "r²SCAN", "program": "dft", "energy_above_hull_meV_per_atom": 41, "magnetic_order": "none"}, "notes_on_the_results": {"notes": ["By Löwdin's projections in the DFT code, Au1's d orbitals hold 9.73 electrons, and dxy + dx²−y² − (dxz + dyz)/2 − dz² is 0.00, with z along the axis of Vzz; Au2's d orbitals hold 9.72 electrons, and dxy + dx²−y² − (dxz + dyz)/2 − dz² is −0.01, with z along the axis of Vzz; Au3's d orbitals hold 9.71 electrons, and dxy + dx²−y² − (dxz + dyz)/2 − dz² is +0.01, with z along the axis of Vzz. These counts move charge from anions to cations, so they compare only between sites with like neighbours, and to about 0.03 electron. A positive imbalance makes Vzz more positive, but uneven p orbitals, which aren't counted, often outweigh it.", "The gradient at Au1, Au2 and Au3 is less sure than the known error says. Those of linear gold(I) were 11 to 38% too small, and those of square-planar gold(III) up to 1.9 mm/s off, most of all where the measured one is near zero.", "At Ca1, Ca2, Ca3 and Cu, a coarser mesh of k-points may change the gradient by up to a quarter, or by 0.04 × 10²¹ V/m² where it is small.", "Where the asymmetry is near 1, Vzz's sign and axis say little."]}, "run_times": {"this_property": ["r²SCAN single point with electric field gradients (14 atoms, 720 k-points): 2.9 min on 16 vCPUs (Intel Xeon).", "r²SCAN single point with electric field gradients on a coarser k-mesh as a check (14 atoms, 288 k-points): 3.4 min on 4 vCPUs (Intel Xeon).", "r²SCAN single point (14 atoms, 288 k-points): 24 s on 16 vCPUs (AMD EPYC).", "Together these used 67 vCPU-minutes."]}}